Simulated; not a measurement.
{"formula": "Cs2CdZnP2", "space_group": "Ibam", "property": "orbital make-up of the electronic states", "method": {"name": "r²SCAN+rVV10, with Löwdin's projections of the states", "program": "our DFT code", "known_error": "In our tests on 61 crystals, our DFT code and VASP agreed within 0.05 eV on a centre and 1 point on a share nine times in ten, but another choice of orbitals often changes a share by 10 to 60% of itself, and typically moves a centre by 0.1 eV, or by 0.3 for an early metal's d and 0.7 for a metal's p."}, "notes": ["Our DFT code projects the states on free atoms' orbitals, made orthogonal by Löwdin's method, and our own script averages over energy, so counts and shares are approximate.", "A shell's centre is the mean energy of the middle 80% of its filled states, over all its element's atoms, and its marks are the means around their 10% and 90% points. Its count includes its share of the bonds, so a formally empty shell has one too.", "In our tests against measurement (in arXiv:1505.05245 and arXiv:2007.11150), r²SCAN put the d states of Zn and Cd 1.6 to 3.2 eV too high.", "Energies are from the valence-band top, and states are counted down to −17 eV. A shell may have gaps between its marks, so its centre is a mean and needn't be a level. Weight in a distant band can pull a mark far out, and the centre too.", "The shares of the highest filled and the lowest empty state are means over any states that are degenerate with them. Those within 0.3 eV can differ, since a flatter band nearby can outweigh that state.", "The empty d shell of Cs isn't projected on, so the other atoms' shares take in part of that weight.", "These states are calculated without spin–orbit coupling, which would split Cs 5p."], "caution": "Some of these results are doubtful; see the notes after them.", "values": {"filled_shells": {"Cs 5p": {"electrons_per_atom": 5.9, "centre_eV": -9.82, "lower_mark_eV": -10.7, "upper_mark_eV": -9.1}, "Cd 4d": {"electrons_per_atom": 10.0, "centre_eV": -8.74, "lower_mark_eV": -9.6, "upper_mark_eV": -8.3}, "Zn 3d": {"electrons_per_atom": 10.0, "centre_eV": -6.82, "lower_mark_eV": -7.1, "upper_mark_eV": -6.6}, "P 3p": {"electrons_per_atom": 4.7, "centre_eV": -2.0, "lower_mark_eV": -5.1, "upper_mark_eV": -0.6}}, "shares_within_0.3_eV_of_the_valence_band_top_percent": {"P 3p": 90, "Zn 3d": 2, "Cd 4d": 2, "the rest": 6}, "shares_within_0.3_eV_of_the_conduction_band_bottom_percent": {"P 3p": 3, "the rest": 97}, "shares_of_the_highest_filled_state_percent": {"P 3p": 92, "Zn 3d": 2, "Cd 4d": 2, "the rest": 4}, "shares_of_the_lowest_empty_state_percent": {"the rest": 99}}, "structure": {"cell": {"a": 6.212, "b": 17.094, "c": 6.189}, "sites": [["Cs", "8j", 0.2424, 0.1761, 0], ["Cd", "4a", 0, 0, 0.25], ["Zn", "4b", 0.5, 0, 0.25], ["P", "8j", 0.2275, 0.4167, 0]], "relaxed_in": "r²SCAN+rVV10", "starting_structure": "a calculated one from the Alexandria database"}, "ground_state": {"method": "r²SCAN+rVV10", "program": "our DFT code", "energy_above_hull_meV_per_atom": 23, "magnetic_order": "none"}, "notes_on_the_results": {"notes": ["The highest energy at which Cs 5p holds most of the states is −9.28 eV, with no empty range between that and the next filled states.", "The rest of the states lies in shells that aren't named, such as most elements' outer s, or in no orbital, as between the atoms. At the conduction-band bottom it is so large that the named shells are a poor description. Most metals' empty p shells aren't projected on, so their neighbours' counts and shares take in part of that weight.", "The remaining notes are on the crystal's structure and ground state.", "In r²SCAN+rVV10, a gap as narrow as this crystal's is often half the real one, or less."]}, "run_times": {"this_property": ["Our DFT code, r²SCAN+rVV10 single point with density of states (12 atoms, 5×5×5 k-mesh, 10×10×10 k-mesh for the density of states): 23 s on 16 vCPUs (AMD EPYC)."]}}